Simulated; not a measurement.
{"property": "XPS core-level shifts at a defect", "host": "hafnon, HfSiO₄", "formula": "HfSiO4", "space_group": "I4_1/amd", "defect": "Y on a site of Hf next to a vacancy of O", "symbol": "Y_Hf–v_O(-1)", "charge": -1, "series": ["Core-level shifts of Y in hafnon, HfSiO₄", "Core-level shifts of the host's atoms around a guest on a site of Hf next to a vacancy of O in hafnon, HfSiO₄"], "method": "Every value is calculated by DFT, and not measured, in the plane-wave PAW program VASP 6.6.1. The cell has 180 sites, on a lattice from r²SCAN in our DFT code, with one mean-value k-point, a cutoff of 410 eV and the PAW files Hf_sv_GW, O, Si_GW and Y_sv. The start is the lowest state of this charge in an earlier search of many sites, shapes and spins, in r²SCAN and HSE06. Its relaxation is in the meta-GGA r²SCAN, as a closed shell. That state's bonds, charges and core levels are used to choose at most three atoms, within 5.5 Å of the defect. On that structure, r²SCAN, the screened hybrid HSE06 and the GGA PBEsol give each one's binding energy as the difference of two total energies (ΔSCF), without and with a whole core hole. Its electron leaves the cell, the valence electrons relax, and the atoms and the other core electrons are held. The hole has no spin, and there is no spin–orbit coupling. Such an energy holds a constant of the PAW file, so only its shift is given, from a reference in the same supercell. Our own code aligns each cell with the perfect one by its far atoms' core levels, and takes out the potential of a charged defect's images, as Kumagai and Oba's point charges (Phys. Rev. B 89, 195205) in the crystal's calculated static permittivity. Bader charges are from critic2, with the smooth valence density summed in the whole density's basins, so they can differ from all-electron ones. The warm-ups start from neutral atoms' density, which in a charged cell draws a harmless warning from VASP's mixer (BRMIX).", "definitions": "A positive shift is to a higher binding energy. It's that between two peaks of one sample, with one Fermi level, in the limit of few defects. A defect that moves the Fermi level also moves all the peaks together, which isn't counted. A charged defect's own potential is counted, with no screening by free carriers or by a nearby defect of the other sign. The initial-state part is from the Kohn–Sham core level in the ground state, and the screening part is the rest, which is negative where the electrons screen the hole better than at the reference. The final state is the one that an SCF with a closed shell reached, and there are no satellites, widths or intensities. Few atoms lie beside a dilute defect, so a shift doesn't show that its peak could be seen. A small v is a vacancy.", "lab_check": "This method missed its lab check, whose mark was a mean miss of 25%. On 36 shifts of a host's atom with one or two known bonds changed, r²SCAN's mean miss was 0.63 eV, or 56% of the measured shifts' mean size (59% in HSE06 and 52% in PBEsol). Of the 34 that were measured at 0.3 eV or more, it gave 33 the right sign and 1 almost no shift, but it gave the smaller shift of Si–H in silicon the wrong sign. All are lines of O, C, Si, Ge or As, so no metal's line was checked, and none was measured at a lone defect in a bulk crystal. They are of the same bond at a surface, at an interface or in a film, where its strain, screening and charge differ. Our shift was too large in 13 of the 14 where our defect was charged (mostly O–H), and too small in 15 of the 22 where it was neutral. On 6 shifts between two forms of a guest, mostly in heavily doped or implanted samples, r²SCAN's mean miss was 2.55 eV (89%), with every sign right. Most of that miss is from two shifts in SiO₂ between forms of opposite charge, which it made about 2.5 times too large.", "known_error": "In our tests in r²SCAN, a cell about twice as large moved 35 shifts at 16 charged defects by a mean 0.02 eV (1.5% of their mean size) and at most 0.08, and 12 shifts at 6 neutral ones by a mean 0.04 eV (6%) and at most 0.15, at a deep defect in silicon. A cutoff of 600 eV with harder PAW files for the light elements moved 20 shifts by a mean 0.01 eV (0.7%). Like atoms' core levels in the perfect cells differ by up to 0.04 eV, and mostly by under 0.01, so a shift of under 0.1 eV means little. Searching 61 defects again, with three times the random moves, found a lower state at 7 of their 183 stable charges (4%).", "notes": ["In our tests on a few gas molecules, this PAW file for Hf, with its frozen core, made Hf 4f shifts from the HfO₂ molecule's line about 0.3 eV (19%) larger than all-electron ΔSCF's in PySCF."], "lines": [{"line": "Y 3d", "atom": "Y1", "which": "the defect's own Y", "neighbours_in_r²SCAN": "7 O at 2.22 to 2.40 Å", "Bader_charge_in_r²SCAN_e": 2.24, "against": "the line of Y_Hf(-1) in the same crystal", "shift_eV": {"r²SCAN": 0.12, "HSE06": 0.13, "PBEsol": 0.11}, "agreement_between_methods": "The three methods agree on the sign. They span 0.02 eV, or 17% of their mean size.", "parts_in_r²SCAN_eV": {"initial_state": 0.36, "screening": -0.24}, "alignment_and_images_included_in_r²SCAN_eV": -0.02, "reference_sites_in_r²SCAN": [{"neighbours": "8 O at 2.22 to 2.38 Å", "Bader_charge_e": 2.29}]}, {"line": "O 1s", "atom": "O5", "which": "the O whose bonds the defect changes most, or one of several such, which is on or near a site of its own, 2.2 Å from the nearest part of the defect", "neighbours_in_r²SCAN": "1 Si at 1.61 Å, 1 Hf at 2.18 Å and 1 Y at 2.24 Å", "Bader_charge_in_r²SCAN_e": -1.5, "against": "the line of O in the perfect crystal", "shift_eV": {"r²SCAN": -0.66, "HSE06": -0.67, "PBEsol": -0.63}, "agreement_between_methods": "The three methods agree on the sign. They span 0.04 eV, or 6% of their mean size.", "parts_in_r²SCAN_eV": {"initial_state": -0.71, "screening": 0.05}, "alignment_and_images_included_in_r²SCAN_eV": -0.32, "reference_sites_in_r²SCAN": [{"neighbours": "1 Si at 1.62 Å and 2 Hf at 2.12 to 2.26 Å", "Bader_charge_e": -1.48}]}, {"line": "Hf 4f", "atom": "Hf6", "which": "the Hf whose bonds the defect changes most, or one of several such, which is on or near a site of its own, 2.3 Å from the nearest part of the defect", "neighbours_in_r²SCAN": "7 O at 2.09 to 2.26 Å", "Bader_charge_in_r²SCAN_e": 2.64, "against": "the line of Hf in the perfect crystal", "shift_eV": {"r²SCAN": -0.66, "HSE06": -0.65, "PBEsol": -0.62}, "agreement_between_methods": "The three methods agree on the sign. They span 0.04 eV, or 6% of their mean size.", "parts_in_r²SCAN_eV": {"initial_state": -0.4, "screening": -0.26}, "alignment_and_images_included_in_r²SCAN_eV": -0.32, "reference_sites_in_r²SCAN": [{"neighbours": "8 O at 2.12 to 2.26 Å", "Bader_charge_e": 2.74}]}], "structure_in_r²SCAN": {"shape": "One Y lies on an 8-fold site of Hf, with 7 O at 2.22 to 2.40 Å. A 3-fold site of O is empty, 2.05 Å from the Y.", "largest_force_eV_per_Å": 0.02, "triplet_above_the_closed_shell_at_this_structure_and_k_point_eV": 3.41, "nearest_and_most_shifted_atoms": {"columns": "atom, x, y and z (Å from the defect's middle), Bader charge (e), and initial-state shift (eV; Hf 4f, O 1s, Si 2p and Y 3d) from its own site in the perfect crystal, or for one of the defect's own atoms from its reference", "rows": ["Y1 0.000 1.008 0.191 +2.24 +0.36", "Si2 0.000 -2.043 -1.149 +1.84 -0.97", "O3 -2.179 1.046 0.610 -1.51 -0.70", "O4 2.180 1.047 0.609 -1.51 -0.70", "O5 -0.002 3.217 -0.169 -1.50 -0.71", "Hf6 0.000 -2.269 1.735 +2.64 -0.40", "O7 0.002 -0.226 2.168 -1.51 -0.38", "O8 1.262 1.053 -1.786 -1.51 -0.55", "O9 -1.262 1.053 -1.787 -1.51 -0.54", "O10 0.003 2.297 2.212 -1.50 -0.62", "O11 -0.001 -3.409 -0.179 -1.49 -0.44", "O12 -1.204 -2.200 -2.322 -1.47 -0.52", "O13 1.205 -2.202 -2.324 -1.47 -0.50", "O14 2.070 -2.202 1.304 -1.49 -0.16", "O15 -2.071 -2.201 1.305 -1.49 -0.15", "Si16 0.000 1.067 -2.793 +3.19 -0.44"]}, "references": {"Y_Hf(-1)": "One Y lies on an 8-fold site of Hf, with 8 O at 2.22 to 2.38 Å."}, "primitive_cell_Å": ["3.2906 3.2906 2.9854", "-3.2906 -3.2906 2.9854", "3.2906 -3.2906 -2.9854"], "supercell_matrix": [[3, 1, 1], [-1, 0, 2], [-2, -3, -2]], "nearest_image_Å": 13.7}, "run_times": ["r²SCAN relaxation in VASP, with core levels and a triplet's single point, 2 runs (179 to 180 atoms): 1,287 to 1,445 s each on 16 vCPUs (AMD EPYC).", "r²SCAN relaxation of the perfect cell in VASP, with core levels (180 atoms): 632 s on 16 vCPUs (AMD EPYC).", "r²SCAN single point in VASP, and its Bader charges in critic2, 3 runs (179 to 180 atoms): 389 to 477 s each on 16 vCPUs (Intel Xeon).", "r²SCAN single points without a core hole and with each, in VASP, from a semilocal warm-up, 4 runs (179 to 180 atoms): 908 to 1,686 s each on 16 vCPUs (AMD EPYC, Intel Xeon).", "HSE06 single point without a core hole, in VASP, from a semilocal warm-up, 3 runs (179 to 180 atoms): 2,125 to 2,858 s each on 16 vCPUs (AMD EPYC, Intel Xeon).", "HSE06 single point with a core hole, in VASP, from a semilocal warm-up, 6 runs (179 to 180 atoms): 1,909 to 2,975 s each on 16 vCPUs (AMD EPYC, Intel Xeon).", "PBEsol single points without a core hole and with each, in VASP, from a semilocal warm-up, 4 runs (179 to 180 atoms): 298 to 1,024 s each on 16 vCPUs (AMD EPYC, Intel Xeon).", "PBEsol single point without a core hole, in VASP, from a semilocal warm-up (180 atoms): 259 s on 16 vCPUs (AMD EPYC)."]}